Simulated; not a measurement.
{"formula": "La3SbSe2", "space_group": "Immm", "property": "Mössbauer parameters", "of": {"nucleus": "121Sb"}, "method": {"name": "r²SCAN+rVV10", "program": "dft", "known_error": "In our tests its isomer shifts missed 16 measured ones by 0.5 mm/s on average, and its quadrupole couplings missed 83 measured ones of various elements, three of them Sb's, by 10% in the median."}, "notes": ["The parameters are for atoms at rest. Velocities are for the γ ray of 37.13 keV. The coupling is eQVzz, for the ground level's tabulated quadrupole moment Q of −543 mb (Stone, IAEA, INDC(NDS)-0833, 2021).", "The isomer shift is against InSb, from the density at the nucleus by a straight line that is fitted to the measured shifts of 16 sites. In our tests that line put InSb itself at +0.47 mm/s, and not at zero. How well it ranks similar crystals hasn't been tested.", "Spin–orbit coupling is left out, which can move the gradients at and beside Sb. In our tests it moved some heavy elements' by next to nothing, and Bi's in Bi₂Se₃ by over half.", "Where the asymmetry is near 1, the signs and Vzz's axis say little."], "structure": {"cell": {"a": 4.418, "b": 6.254, "c": 13.18}, "sites": [["La", "2a", 0, 0, 0], ["La", "4i", 0, 0, 0.3269], ["Sb", "2d", 0.5, 0, 0.5], ["Se", "4j", 0.5, 0, 0.1645]], "relaxed_in": "r²SCAN+rVV10", "starting_structure": "a calculated one from the Alexandria database"}, "values": {"sites": {"Sb": {"isomer_shift_mm_per_s": 1.17, "quadrupole_coupling_mm_per_s": -0.38, "Vzz_1e21_V_per_m2": 0.86, "asymmetry": 0.84, "Vzz_axis": "along c"}}}, "ground_state": {"method": "r²SCAN+rVV10", "program": "dft", "energy_above_hull_meV_per_atom": 8, "magnetic_order": "none"}, "notes_on_the_results": {"notes": ["By Löwdin's projections, Sb's valence shell holds 1.50 s and 3.86 p electrons, of which the p orbital along the axis of Vzz holds 1.29 electrons, and the two across it 1.28 each on average. These counts move charge from anions to cations, so they compare only between sites with like neighbours, and to about 0.03 electron. In our tests an imbalance of under 0.2 electron followed the gradient poorly. In a few test crystals an s electron was worth about −19 mm/s of shift, and a p electron +1."]}, "run_times": {"this_property": ["r²SCAN+rVV10 single point with electric field gradients, 2 runs (6 atoms): 16 s (1,080 k-points) and 18 s (2,560 k-points) on 16 vCPUs (AMD EPYC).", "r²SCAN+rVV10 single point (6 atoms, 480 k-points): 31 s on 4 vCPUs (AMD EPYC).", "Together these used 11 vCPU-minutes."]}}